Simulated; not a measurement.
{"formula": "K2Ga2Sn", "space_group": "I4/mmm", "property": "relaxed structure and formation energy", "method": {"name": "r²SCAN", "program": "dft", "known_error": "On alloys and other crystals with few anions or none in our tests, it missed measured formation enthalpies by 0.05 eV per atom and volumes by 1.5% on average. Its competing phases and elements may have used any of our builds. Put on one zero, their energies agreed within 0.13 meV per atom in nine of ten, but about one magnetic run in fifty ended in another state."}, "notes": ["A learned potential took the relaxation's first steps, and DFT finished it. No distortion of lower symmetry was looked for, except any that an order of spins or orbitals brings, so the crystal may be unstable against one.", "The values with spin–orbit coupling rest on a further run, with no atom moved. All the others leave it out.", "The hull is built from a list of measured and predicted phases of these elements, in the same method. Most of those were relaxed by a learned potential and then loosely by DFT, which in a few left the potential's cell as it was.", "The states at the Fermi level are averaged over about 0.1 eV.", "A label such as K1 counts that element's sites, in the structure's order.", "The formation energy is relative to bcc K, α-Ga and grey Sn.", "Our list of phases has no other structure of this formula, so none was compared.", "r²SCAN puts grey tin, the reference for Sn, about 0.1 eV per atom too far below white tin, the metal (against the real difference in Mehl et al., arXiv:2010.07168). So a metal's formation energy can be about 0.1 eV too high for each Sn atom, as our fit to measured intermetallics also finds, with a wide scatter. That changes its energy above the hull only where elemental Sn is a competing phase."], "values": {"formation_energy_eV_per_atom": -0.198, "energy_above_hull_meV_per_atom": 90, "cohesive_energy_eV_per_atom": 2.33, "band_gap_eV": 0.0, "states_at_fermi_level_per_eV_per_atom": 0.25, "unenhanced_sommerfeld_coefficient_mJ_per_K2_per_mol_of_atoms": 0.59, "density_g_per_cm3": 3.53, "volume_Å3_per_atom": 31.61, "magnetic_order": "none", "formation_energy_with_spin_orbit_eV_per_atom": -0.2, "band_gap_with_spin_orbit_eV": 0.0, "states_at_fermi_level_with_spin_orbit_per_eV_per_atom": 0.2, "dimensions_of_bonding": 3, "is_polar": false, "nearest_neighbours_Å": {"Ga–Ga": 2.47, "Ga–Sn": 2.92, "K–K": 3.42, "K–Sn": 3.63}, "neighbours": {"K1": "4 Sn at 3.63 Å and 8 K (4 at 3.99 and 4 at 4.28 Å)", "K2": "5 K (1 at 3.42 and 4 at 3.99 Å) and 8 Ga at 3.69 Å", "Ga": "3 Ga (1 at 2.47 and 2 at 2.54 Å), 2 Sn at 2.92 Å and 4 K at 3.69 Å [1 more Ga at 3.59 Å]", "Sn": "4 Ga at 2.92 Å and 4 K at 3.63 Å [4 more K at 4.33 Å]"}, "lowest_mixture_of_other_formulas": [{"formula": "KSn", "space_group": "I4_1/acd", "share_of_atoms": 0.4, "formation_energy_eV_per_atom": -0.374, "structure_is_from": "the Materials Project"}, {"formula": "K2Ga3", "space_group": "I4/mmm", "share_of_atoms": 0.333, "formation_energy_eV_per_atom": -0.231, "structure_is_from": "the Materials Project"}, {"formula": "KGa3", "space_group": "I-4m2", "share_of_atoms": 0.267, "formation_energy_eV_per_atom": -0.23, "structure_is_from": "the Materials Project"}], "energy_above_that_mixture_meV_per_atom": 90}, "structure": {"cell": {"a": 6.059, "c": 17.219}, "sites": [["K", "4d", 0, 0.5, 0.25], ["K", "4e", 0, 0, 0.4008], ["Ga", "8i", 0.2965, 0, 0], ["Sn", "4e", 0, 0, 0.1339]], "relaxed_in": "r²SCAN", "before_relaxation": {"source": "a calculated one, made by putting other elements into a structure from the Materials Project or the Crystallography Open Database and relaxing it with the learned potential PET-OMat", "space_group": "I4/mmm", "cell": {"a": 6.425, "c": 15.38}, "sites": [["K", "4d", 0, 0.5, 0.25], ["K", "4e", 0, 0, 0.3916], ["Ga", "8i", 0.297, 0, 0], ["Sn", "4e", 0, 0, 0.1415]]}}, "notes_on_the_results": {"notes": ["No lower state came from starting with parallel or opposed spins.", "It has no gap, as the valence and conduction bands overlap, by at least 0.40 eV.", "With spin–orbit coupling it has no gap, as the valence and conduction bands overlap by at least 0.28 eV. Without it there is none, as they overlap by at least 0.40 eV. The two overlaps come from different k-points, so a change in them needn't all be the coupling's."]}, "run_times": {"relaxation_and_ground_state": ["r²SCAN single point, 7 runs (10 atoms): from 12 s (100 k-points, light settings) to 22 s (100 k-points, spin-polarised, light settings) on 4 vCPUs (Intel Xeon), summing to 2.0 min.", "r²SCAN single point, 4 runs (20 atoms, spin-polarised, light settings): from 5 s (50 k-points) to 20 s (64 k-points) on 16 vCPUs, summing to 44 s.", "r²SCAN relaxation, 2 runs (10 atoms, 147 k-points): 5 s (2 steps) and 10 s (7 steps) on 16 vCPUs (Intel Xeon).", "r²SCAN single point with band energies, 2 runs (10 atoms, 147 k-points): 11 s (bands at 91 k-points) and 17 s (bands at 211 k-points) on 16 vCPUs (Intel Xeon).", "r²SCAN single point with band energies, 2 runs (10 atoms, 147 k-points): 22 s (bands at 22 k-points) and 23 s (bands at 26 k-points) on 4 vCPUs (Intel Xeon).", "r²SCAN single point with density of states (10 atoms, 75 k-points, 600-point k-mesh for the density of states): 26 s on 4 vCPUs (Intel Xeon).", "r²SCAN+SOC single point with density of states (10 atoms, 75 k-points, 600-point k-mesh for the density of states): 34 s on 16 vCPUs (Intel Xeon).", "r²SCAN+SOC single point with band energies (10 atoms, 75 k-points, bands at 11 k-points): 15 s on 16 vCPUs (Intel Xeon).", "Together these used 49 vCPU-minutes."]}}